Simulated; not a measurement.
{"material": "amorphous SiO₂/largely crystalline HfO₂ with an oxide layer of 75% Be and 25% Ti", "family": "dipole layers between amorphous silica and largely crystalline hafnia", "design": {"dopant": "Ti", "codopant": "Be", "share": 75}, "added_cations_1e14_per_cm2": {"Be": 5.44, "Ti": 1.81}, "method": "Learned potentials made this structure. NEP89 quenched the two films, and PET-MAD relaxed them, and then, with every mass set to 25 u, melted the middle of the stack at 5000 K, held it at 3200 K for 4.5 ps, cooled it to 1400 K in 9 ps and then to 100 K, and relaxed it. r²SCAN at 500 eV (PAW, Γ point, dipole correction) then relaxed it for up to 12 steps, towards 0.12 eV/Å. Atoms tagged 0 stayed where the potentials put them, and those tagged 2 moved as one body. The undoped stacks' and crystalline oxides' values were calculated beforehand in the DFT code, with the same PAW files. A threshold shift is the vacuum step of a blank, which is the same stack with a layer of HfO₂, less this stack's.", "check_against_measurements": "This method missed its check: for six elements, differences between mean shifts were 0.32 V off, where 0.25 was allowed and predicting no change gives 0.44. That supports a large change's direction, and not its size. The other quantities are unchecked. No measured shift was compared for Be. Measured with Ti alone, in other stacks: about +0.25 V for 1 nm of its oxide (Maeng et al., Applied Physics Letters 96, 082905, 2010).", "limits": "There is no silicon channel, gate metal or fixed charge, and the layer was put at the interface by hand. The potentials have no explicit long-range electrostatics. PET-MAD's energies favour large dipoles more than r²SCAN's do, so it probably exaggerates differences between layers. The slab's free faces can set its gap. The melt's height is fixed by an assumed volume for each oxide, which the added thickness mostly repeats.", "note": "This is one small glass. Its step scatters from glass to glass by 0.6 to 1.2 V, depending on the layer, so only the mean of many is a prediction. A state's shares are as the DFT code divides it among the atoms, and another division would give other shares.", "zero_of_the_shifts": "The blank only adds HfO₂ to HfO₂, which should shift nothing, yet its vacuum step lies 0.26 ± 0.05 V from that of the stack with no layer, for an unknown cause. So the zero of these shifts is unsure by about that much, and those from the blank were mostly more negative than the measured ones.", "threshold_shift_of_all_cells_V": {"mean": 0.125, "standard_error": 0.074, "cells": 128, "mean_from_the_stack_with_no_layer": 0.389}, "r2SCAN": {"vacuum_step_hafnia_less_silica_eV": -2.127, "slab_gap_eV": 2.849, "highest_filled_state_shares": {"Si": 0.02, "O": 0.95, "Hf": 0.01, "Ti": 0.0, "Be": 0.01}, "lowest_empty_state_shares": {"Si": 0.01, "O": 0.22, "Hf": 0.04, "Ti": 0.73, "Be": 0.0}, "threshold_shift_V": -0.014, "largest_force_left_eV_per_angstrom": 0.083, "dopants": {"Be": {"effective_coordination_number": 3.26, "oxygen_bond_angstrom": 1.579, "share_of_its_oxygens_on_Si": 0.24, "share_of_its_oxygens_on_Hf": 0.82}, "Ti": {"effective_coordination_number": 4.29, "oxygen_bond_angstrom": 1.852, "share_of_its_oxygens_on_Si": 0.22, "share_of_its_oxygens_on_Hf": 1.0}}, "Si_O_Si_bridges": 42, "oxygens_on_one_Si": 12, "O_O_bonds": 0}, "structure_from_the_learned_potentials": {"cell_angstrom": [10.5, 10.5, 28.0], "elements": "Si Si O O O Si O Si Si O O Si O O Si O O O O O O Si O O Si Si Si Si O O O Si O O O O Si O Si O O O O O Si O O O Si O O Si O Si O O Si O O O Si O Si O O O O O Si O Si O Hf O Hf O O O O O O O O O Hf Hf Hf Hf O O O O O O O Hf Hf Hf O O O O O Hf Hf O O O O Hf O Hf O O O Hf O Hf Hf O Hf O O Hf O O O O Hf Hf Hf O Hf O O O O O Hf O Hf O O O O Ti O Ti Be O O O O Be O Be O O Be Be Be O", "tags": "110100111011100001001011010000100110001000000011011111000101111100111011111111111121212121222112112221222221222212122122121212212121112121111222111111111111111111", "positions_angstrom": [[1.494, 5.11, 11.386], [5.737, 7.542, 9.497], [6.332, 1.3, 5.189], [4.116, 2.013, 11.506], [5.314, 8.679, 8.397], [4.929, 1.329, 6.043], [3.165, 10.104, 12.273], [7.48, 4.17, 10.428], [10.348, 1.603, 12.879], [9.841, 3.925, 6.916], [5.947, 3.712, 10.534], [8.04, 10.1, 13.071], [1.562, 3.491, 11.329], [1.359, 10.039, 5.436], [8.41, 9.022, 7.384], [3.289, 8.158, 5.616], [5.456, 6.79, 6.413], [7.766, 5.717, 10.814], [3.045, 9.826, 7.629], [9.927, 9.384, 6.954], [4.537, 6.613, 10.015], [8.284, 3.799, 7.378], [2.1, 1.119, 10.21], [2.013, 5.727, 12.806], [10.483, 0.13, 6.081], [9.117, 6.27, 11.492], [7.74, 1.018, 5.964], [6.879, 6.454, 7.107], [4.402, 2.863, 6.123], [0.426, 1.409, 6.951], [10.335, 1.573, 11.254], [3.821, 6.833, 6.395], [3.861, 0.31, 5.353], [8.011, 3.688, 14.419], [10.213, 3.16, 13.364], [8.003, 7.577, 6.778], [0.567, 2.962, 7.343], [3.082, 6.84, 7.874], [1.007, 2.299, 10.38], [7.867, 2.301, 6.95], [8.279, 9.181, 8.976], [9.19, 0.723, 5.21], [6.716, 6.516, 8.726], [3.444, 5.372, 5.769], [4.472, 10.071, 8.402], [1.948, 3.514, 6.768], [6.705, 0.105, 13.858], [4.339, 10.403, 9.957], [2.856, 9.693, 5.999], [8.993, 5.603, 13.018], [8.338, 3.421, 11.608], [3.476, 5.822, 9.07], [6.524, 8.231, 10.71], [8.866, 3.964, 13.023], [8.104, 3.951, 8.97], [0.556, 2.949, 8.961], [3.469, 4.04, 6.718], [1.174, 1.034, 13.534], [7.447, 10.14, 6.746], [8.124, 8.551, 13.534], [5.113, 3.226, 11.879], [9.099, 0.753, 13.495], [4.983, 5.084, 15.602], [5.468, 8.524, 14.978], [3.98, 4.497, 8.224], [5.157, 0.792, 7.577], [2.27, 5.563, 10.05], [8.021, 10.168, 11.452], [3.417, 0.653, 11.05], [7.414, 4.981, 6.682], [8.017, 8.848, 10.534], [9.149, 7.832, 11.124], [7.832, 6.152, 18.796], [7.38, 1.847, 16.538], [7.588, 1.564, 18.424], [2.647, 8.129, 15.138], [3.393, 2.319, 16.895], [6.483, 5.884, 15.566], [8.243, 4.444, 17.324], [9.419, 7.926, 19.109], [6.018, 5.43, 18.899], [9.216, 2.737, 19.137], [2.354, 9.605, 22.802], [5.644, 8.052, 19.213], [2.352, 2.921, 21.276], [0.76, 7.182, 15.244], [5.851, 8.17, 21.282], [7.436, 7.938, 15.278], [4.102, 6.767, 20.796], [9.51, 0.299, 18.289], [9.353, 9.601, 22.807], [7.601, 9.289, 20.989], [2.351, 1.545, 22.749], [9.801, 5.359, 18.838], [2.051, 0.255, 18.443], [4.104, 0.256, 22.374], [2.674, 9.119, 17.262], [0.548, 1.53, 18.694], [2.352, 6.795, 22.752], [0.602, 9.288, 20.986], [0.605, 6.768, 20.795], [5.258, 3.587, 15.217], [0.602, 4.038, 20.984], [5.852, 2.922, 21.277], [7.603, 0.254, 22.375], [2.35, 4.354, 22.803], [7.6, 6.769, 20.796], [0.499, 8.568, 13.868], [4.101, 1.518, 20.793], [7.602, 5.505, 22.375], [0.604, 1.517, 20.791], [9.352, 2.921, 21.276], [2.43, 5.44, 18.912], [5.853, 4.35, 22.806], [4.462, 10.148, 17.917], [4.102, 5.505, 22.377], [7.603, 1.517, 20.792], [2.021, 9.809, 13.88], [0.603, 5.504, 22.374], [9.352, 6.792, 22.749], [3.935, 1.437, 18.663], [4.102, 4.039, 20.988], [2.381, 8.026, 19.083], [9.352, 8.171, 21.28], [9.194, 6.51, 15.442], [4.105, 9.291, 20.985], [9.352, 1.541, 22.745], [0.45, 3.151, 17.434], [2.353, 8.171, 21.279], [6.418, 2.06, 14.749], [0.603, 0.256, 22.372], [4.163, 5.028, 17.015], [4.342, 6.465, 18.684], [8.556, 9.371, 16.055], [5.852, 9.599, 22.811], [7.068, 10.068, 18.331], [9.353, 4.352, 22.804], [2.36, 2.757, 19.171], [2.312, 4.077, 17.449], [5.773, 2.271, 19.018], [0.789, 6.726, 18.587], [5.853, 1.539, 22.744], [7.603, 4.039, 20.986], [5.849, 6.79, 22.752], [4.794, 0.811, 15.085], [8.647, 9.175, 17.819], [10.488, 5.6, 11.017], [8.14, 5.037, 15.677], [9.659, 3.942, 18.129], [7.575, 7.498, 17.371], [1.256, 5.648, 16.609], [4.107, 6.052, 14.622], [2.46, 0.062, 15.756], [3.516, 1.183, 15.83], [0.711, 8.182, 16.999], [5.693, 9.334, 18.404], [4.096, 7.627, 17.03], [6.189, 2.581, 12.874], [3.486, 5.433, 13.227], [5.472, 10.018, 14.572], [4.133, 7.577, 15.385], [4.33, 4.475, 12.471]]}, "structure_after_r2SCAN": {"cell_angstrom": [10.5, 10.5, 28.0], "elements": "Si Si O O O Si O Si Si O O Si O O Si O O O O O O Si O O Si Si Si Si O O O Si O O O O Si O Si O O O O O Si O O O Si O O Si O Si O O Si O O O Si O Si O O O O O Si O Si O Hf O Hf O O O O O O O O O Hf Hf Hf Hf O O O O O O O Hf Hf Hf O O O O O Hf Hf O O O O Hf O Hf O O O Hf O Hf Hf O Hf O O Hf O O O O Hf Hf Hf O Hf O O O O O Hf O Hf O O O O Ti O Ti Be O O O O Be O Be O O Be Be Be O", "tags": "110100111011100001001011010000100110001000000011011111000101111100111011111111111121212121222112112221222221222212122122121212212121112121111222111111111111111111", "positions_angstrom": [[1.486, 5.189, 11.364], [5.74, 7.547, 9.497], [6.332, 1.3, 5.189], [4.167, 2.123, 11.442], [5.314, 8.679, 8.397], [4.929, 1.329, 6.043], [3.21, 10.264, 12.335], [7.49, 4.271, 10.414], [10.286, 1.753, 12.877], [9.841, 3.925, 6.916], [5.942, 3.878, 10.536], [7.941, 10.285, 13.055], [1.517, 3.566, 11.353], [1.359, 10.039, 5.436], [8.41, 9.022, 7.384], [3.289, 8.158, 5.616], [5.456, 6.79, 6.413], [7.817, 5.814, 10.779], [3.045, 9.826, 7.629], [9.927, 9.384, 6.954], [4.535, 6.623, 10.015], [8.284, 3.799, 7.378], [2.088, 1.184, 10.272], [2.002, 5.854, 12.75], [10.483, 0.13, 6.081], [9.134, 6.392, 11.492], [7.74, 1.018, 5.964], [6.879, 6.454, 7.107], [4.402, 2.863, 6.123], [0.426, 1.409, 6.951], [10.28, 1.682, 11.256], [3.821, 6.833, 6.395], [3.861, 0.31, 5.353], [7.954, 3.893, 14.438], [10.16, 3.301, 13.396], [8.003, 7.577, 6.778], [0.567, 2.962, 7.343], [3.082, 6.84, 7.874], [0.991, 2.362, 10.399], [7.867, 2.301, 6.95], [8.279, 9.181, 8.976], [9.19, 0.723, 5.21], [6.716, 6.516, 8.726], [3.444, 5.372, 5.769], [4.472, 10.071, 8.402], [1.948, 3.514, 6.768], [6.619, 0.31, 13.869], [4.312, 10.433, 9.955], [2.856, 9.693, 5.999], [8.995, 5.75, 13.029], [8.311, 3.543, 11.638], [3.485, 5.827, 9.063], [6.514, 8.257, 10.711], [8.826, 4.114, 13.044], [8.104, 3.951, 8.97], [0.556, 2.949, 8.961], [3.469, 4.04, 6.718], [1.128, 1.214, 13.525], [7.447, 10.14, 6.746], [8.03, 8.752, 13.57], [5.093, 3.379, 11.859], [9.02, 0.92, 13.475], [4.889, 5.325, 15.614], [5.329, 8.777, 15.002], [3.98, 4.497, 8.224], [5.157, 0.792, 7.577], [2.252, 5.572, 10.006], [7.913, 10.282, 11.432], [3.446, 0.749, 11.05], [7.414, 4.981, 6.682], [7.983, 8.931, 10.545], [9.131, 7.967, 11.191], [7.698, 6.468, 18.808], [7.296, 2.127, 16.571], [7.454, 1.87, 18.456], [2.519, 8.336, 15.154], [3.247, 2.594, 16.881], [6.38, 6.143, 15.592], [8.119, 4.756, 17.336], [9.276, 8.237, 19.128], [5.895, 5.735, 18.917], [9.076, 3.063, 19.16], [2.212, 9.92, 22.819], [5.498, 8.362, 19.232], [2.21, 3.236, 21.294], [0.602, 7.479, 15.283], [5.709, 8.485, 21.299], [7.304, 8.219, 15.31], [3.96, 7.081, 20.813], [9.361, 0.609, 18.342], [9.211, 9.916, 22.824], [7.459, 9.603, 21.006], [2.209, 1.86, 22.766], [9.666, 5.669, 18.86], [1.899, 0.566, 18.443], [3.962, 0.57, 22.391], [2.543, 9.414, 17.292], [0.406, 1.84, 18.707], [2.21, 7.11, 22.769], [0.46, 9.603, 21.003], [0.463, 7.082, 20.812], [5.209, 3.831, 15.25], [0.46, 4.353, 21.001], [5.71, 3.237, 21.294], [7.461, 0.569, 22.392], [2.208, 4.668, 22.82], [7.458, 7.083, 20.813], [0.399, 8.818, 13.865], [3.959, 1.832, 20.81], [7.46, 5.82, 22.392], [0.462, 1.831, 20.808], [9.21, 3.236, 21.293], [2.293, 5.74, 18.91], [5.711, 4.664, 22.823], [4.318, 10.448, 17.959], [3.96, 5.82, 22.394], [7.461, 1.832, 20.809], [1.972, 10.002, 13.877], [0.461, 5.819, 22.391], [9.21, 7.107, 22.766], [3.798, 1.746, 18.667], [3.96, 4.354, 21.006], [2.241, 8.331, 19.115], [9.21, 8.486, 21.298], [9.038, 6.789, 15.468], [3.963, 9.606, 21.002], [9.21, 1.856, 22.762], [0.31, 3.465, 17.458], [2.211, 8.486, 21.296], [6.338, 2.281, 14.771], [0.461, 0.57, 22.39], [4.053, 5.301, 17.022], [4.212, 6.759, 18.703], [8.448, 9.652, 16.076], [5.71, 9.914, 22.828], [6.916, 10.382, 18.35], [9.211, 4.666, 22.821], [2.232, 3.07, 19.181], [2.176, 4.378, 17.441], [5.63, 2.579, 19.036], [0.654, 7.03, 18.615], [5.711, 1.854, 22.761], [7.461, 4.354, 21.004], [5.707, 7.105, 22.769], [4.691, 1.069, 15.089], [8.498, 9.493, 17.845], [10.491, 5.718, 10.998], [8.031, 5.283, 15.665], [9.52, 4.252, 18.149], [7.414, 7.827, 17.406], [1.113, 5.937, 16.612], [4.024, 6.269, 14.605], [2.37, 0.3, 15.754], [3.402, 1.447, 15.823], [0.585, 8.478, 17.033], [5.554, 9.632, 18.405], [3.963, 7.911, 17.054], [6.158, 2.788, 12.9], [3.453, 5.597, 13.203], [5.352, 10.264, 14.563], [4.008, 7.828, 15.397], [4.279, 4.601, 12.466]]}, "run_times": ["melt and quench of 2 cells with the learned potential PET-MAD, 64 runs (162 atoms): 3,351 to 7,059 s each on 4 vCPUs (AMD EPYC).", "r²SCAN relaxation, 128 runs (162 atoms): 124 to 1,234 s each on 16 vCPUs (AMD EPYC, Intel Xeon).", "HSE06 single point, 4 runs (162 atoms): 381 to 1,154 s each on 16 vCPUs (AMD EPYC, Intel Xeon)."]}